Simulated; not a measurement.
{"formula": "Ge(SeO3)2", "space_group": "Pa-3", "property": "point defect", "of": {"defect": "Ga on Ge's site"}, "method": {"name": "HSE06 supercell at one k-point, with the atoms held where r²SCAN left them after a search in PBEsol, and corrected for its size", "program": "VASP 6.6.1, with our DFT code for the band gap and the permittivities, and pydefect 0.10.1 for the correction", "known_error": "Only two deep acceptors' levels were checked, which were 0.06 and 0.13 eV deeper than measured; it binds localised holes less deeply than our study in r²SCAN, by up to 2 eV in the widest gaps."}, "notes": ["Charges from +1 to −1 were calculated, in a supercell of 72 atoms whose images lie 11.0 Å apart. There, at one mean-value k-point, away from Γ, VASP relaxed eleven defect structures with PBEsol, and then, with r²SCAN, the best at each charge that the defect held. A relaxation stops, often at its first step in the second functional, once it is predicted to gain under 4 meV more in the first or 8 meV in the second, and that gain is counted. One that runs out of steps may have up to 50 meV left. The size correction (after Kumagai and Oba) uses a static permittivity of 7.7.", "This Ga has no valence electron left to give once the defect's charge is −1, so at +1 the further holes are on the host's atoms. Only the nearest neighbours are listed, so longer bonds may be left out.", "The remaining notes are on the crystal's structure and ground state.", "The gap in r²SCAN is typically 20 to 30% too narrow, by our tests."], "caution": "Some of these results are doubtful; see the notes after them.", "values": {"host_band_gap_eV": 5.09, "stable_charges": [1, -1], "transition_levels": [{"charges": "+1/-1", "above_valence_band_eV": 0.77, "below_conduction_band_eV": 4.32}]}, "structure": {"cell": {"a": 7.799}, "sites": [["Ge", "4a", 0, 0, 0], ["Se", "8c", 0.3297, 0.3297, 0.3297], ["O", "24d", 0.0279, 0.7384, 0.4699]], "relaxed_in": "r²SCAN", "starting_structure": "a calculated one from the Materials Project"}, "ground_state": {"method": "r²SCAN", "program": "our DFT code", "energy_above_hull_meV_per_atom": 5, "magnetic_order": "none"}, "notes_on_the_results": {"notes": ["VASP then ran HSE06 on four of the defect's structures and on the perfect cell, with the atoms held. Those are the states that were stable in r²SCAN or might become so, and the hybrid hasn't tested any other charge. The valence-band top is the perfect cell's highest level, moved by r²SCAN's step from its k-point to the true top, and the gap of 5.1 eV is HSE06's by our DFT code.", "As the Fermi level rises through the gap, the defect's charge goes from +1 to −1. (+1/−1) lies 0.77 eV above the valence-band top and 4.32 eV below the conduction-band bottom. It takes more than one electron at once (negative U), and there the charge 0 lies 0.12 eV higher.", "Counting from the valence-band top, the study from r²SCAN's energies, in the same gap, has (+1/0) unsettled at 0.31 eV; (0/−1) at 1.17 eV. That study's energy at a charge of 0 isn't plain r²SCAN's, whose self-interaction tends to spread a carrier. The trapped hole's energy is taken from its orbital, as calculated in the same structure without that carrier.", "At a charge of −1, it has 6 O at 1.96 Å, where Ge had 6 O at 1.89 Å. At a charge of +1, it has 5 O at 1.84 to 2.05 Å, where Ge had 6 O at 1.89 Å (of which 1 O is now 2.36 Å away), and lies 0.3 Å off the site, and one O atom has moved 1.2 Å off its site, and two O have formed a bond of 1.46 Å.", "With self-interaction taken out, the study in r²SCAN traps a hole 1.17 eV from the valence-band top, at a charge of 0. Methods can differ by half an eV or more on such a carrier, even on one structure.", "HSE06 often makes so wide a gap too narrow, by a few tenths of an eV or, in the widest, by over 2 eV, so levels may lie further from one edge or both than is given, and one just inside the true gap may be missed.", "The remaining notes are on the crystal's structure and ground state.", "The crystal lies 5 meV per atom above another structure of this formula, one from the Materials Project in space group P2_1/c."]}, "run_times": {"this_property": ["Our DFT code, r²SCAN single point (36 atoms, 3×3×3 k-mesh): 11 s on 4 vCPUs (AMD EPYC).", "Our DFT code, HSE06 single point with band energies (36 atoms, 3×3×3 k-mesh, bands at 1 k-point): 56 s on 16 vCPUs (AMD EPYC).", "Our DFT code, r²SCAN single point with band energies (36 atoms, 54 k-points, bands at 4 k-points): 21 s on 4 vCPUs (AMD EPYC).", "Our DFT code, r²SCAN DFPT Γ-point phonons, permittivity and Born charges with their ground state (36 atoms, 3×3×3 k-mesh, further k-points of its own for the field's response): 76 s on 16 vCPUs (AMD EPYC).", "pydefect, finite-size charge corrections, 19 runs: 2 to 3 s each on 4 vCPUs, summing to 46 s.", "Its runs, timed or not, include those on the perfect crystal, and the semilocal search for the defect's structures."]}}